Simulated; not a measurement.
{"formula": "BaMoO4", "space_group": "Pnma", "property": "a calculation that gave no result", "of": {"calculation": "the vibrations' shifts with pressure"}, "method": {"name": "the vibrations' shifts with pressure, for the crystal as relaxed in r²SCAN", "program": "dft"}, "notes": ["The remaining notes are on the crystal's structure and ground state.", "In a wide-gap oxide of Ti, V, Nb, Ta, Mo or W, the gap in r²SCAN is typically 0 to 15% below the measured edge of absorption, by our tests."], "caution": "The crystal's structure or ground state is in some doubt; see the notes after the results.", "structure": {"cell": {"a": 9.087, "b": 5.952, "c": 7.575}, "sites": [["Ba", "4c", 0.1812, 0.25, 0.1612], ["Mo", "4c", 0.0551, 0.25, 0.6866], ["O", "4c", 0.1896, 0.25, 0.5201], ["O", "4c", 0.3752, 0.25, 0.9008], ["O", "8d", 0.0764, 0.0057, 0.8179]], "relaxed_in": "r²SCAN", "starting_structure": "a guess, made by putting other elements into another crystal's structure, and relaxing or resizing it with learned potentials"}, "ground_state": {"method": "r²SCAN", "program": "dft", "energy_above_hull_meV_per_atom": 41, "magnetic_order": "none"}, "notes_on_the_results": {"notes": ["No shifts with pressure are given, since the cell has a strain that costs next to nothing.", "The remaining notes are on the crystal's structure and ground state.", "The crystal lies 41 meV per atom above another structure of this formula, a measured one (COD 2300459) in space group I4_1/a."]}, "run_times": {"this_calculation": ["r²SCAN relaxation in a fixed cell, 4 runs (24 atoms, 96 k-points): from 11 s (1 step) to 36 s (9 steps) on 16 vCPUs (AMD EPYC), summing to 1.8 min."]}}